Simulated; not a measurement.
{"step": "CO* → C* + O*", "covered_by": "CO*, 10 in the cell, or 9.4 a nm²", "face": "Rh(211)", "about": "Part of a network of reactions for the thermal atomic layer deposition of Rh on itself. The slab was cut from the crystal at rev-vdW-DF2's lattice (a = 3.811 Å), and is 8.4 Å thick, with its lowest 50% of atoms held. It has (111) terraces three atoms wide, between (100) steps. In rev-vdW-DF2's tests of this slab with Cl, CO and an adatom, a finer k-mesh than the energies' moved an energy of adsorption by up to 0.02 eV (1.3%), a wider cell (where the site was the same) by 0.006 eV (0.4%), and more held layers by 0.03 eV (1.7%), where the percentages are of those energies' mean size. The clean slab has no moment in rev-vdW-DF2, but r²SCAN+rVV10 has a magnetic state that is 2 meV an atom lower, which isn't used.", "method": "Plane-wave PAW DFT in our DFT code. rev-vdW-DF2 made the structures and vibrations, from starts that learned potentials proposed, and r²SCAN+rVV10, optB88-vdW and RPBE are single points on those structures. optB88-vdW is close kin to rev-vdW-DF2, so their agreement shows little. RPBE has no dispersion, so it binds large fragments too weakly, to the slab and to each other. A star marks what is adsorbed. Energies are electronic, with no zero-point energy unless they say so. PET-MAD ran with D3 dispersion. The slab is Rh72, with its lowest 36 atoms held, in a cell of 1.07 nm² by 25 Å, with a dipole correction. Its k-mesh is 2×2 shifted for structures and 3×3 for energies, which are extrapolated from a Gaussian smearing of 0.2 eV. Each energy had a search for lower electronic states. rev-vdW-DF2's also tested for a magnet, and the other methods have spin only where it found one. In a bond or a structure the slab's atoms are marked (s) and the layer's (l), and z is from the slab's highest atom under the layer alone. Atoms count as bonded within 1.22 times the sum of their covalent radii plus 0.1 Å, and hollows of different stacking aren't told apart. Wavenumbers are with the slab held still, so by the reduced mass the stretch of a bond to one of its atoms is too low, by up to about half where that atom is much the lighter. The layer is held still too, so the stretch of a heavy atom's bond to one of its light atoms can be several times too low. The layer's copies are spectators, and whatever the equation names is added to them. Every structure has that same count, which stay whole on the slab but are arranged anew, and its energy is taken against the layer alone, as its own search arranged it, which needn't be the lowest way. What is added can squeeze the spectators into the rest of a small cell, which can cost more than on a wide face at this coverage. Only a metal atom that is added, bare or in a complex, may bond to spectators, and not if one of its ligands is their like. Any other bond to one counts as another species, and so as another step. Whether such a layer would form, or last at a process's temperature, isn't tested here. Each reactant and product is at its lowest found, in a cell of its own with the whole layer.", "the_layer_alone_in_rev-vdW-DF2": {"copies_by_their_bonds": {"C to 2 Rh": 7, "C to 1 Rh": 2, "C to 3 Rh": 1}}, "search": "The learned potential PET-MAD began 18 scans and 40 guesses with the bonds half made, tried tops in 64 further arrangements of the spectators, and refined the lowest. DFT tried 3 of its lowest paths, and a lower one may exist. Moves between sites, of the spectators too, are taken to be faster than the step.", "known_errors": ["Against 15 barriers of small molecules on Ru, Rh, Ir and NiAl, derived from measurements (three are those of functionals that match molecular beams, one of them RPBE), the mean absolute error was 0.41 eV (46% of the mean size) in rev-vdW-DF2, 0.50 (55%) in r²SCAN+rVV10, 0.35 (39%) in optB88-vdW and 0.16 (18%) in RPBE. On average rev-vdW-DF2 put the 7 from the gas 0.56 eV (77%) too low, the 5 splittings on the surface 0.29 eV (31%) too low and the 3 recombinations 0.28 eV (22%) too high. In rev-vdW-DF2, 29 differences between them of over 0.2 eV (0.87 on average) were 58% off, and 86% had the right sign. So rev-vdW-DF2 missed our pass mark (0.2 eV and 25%, with differences under 50% off and 85% right in sign). RPBE met it. Trends between faces are barely tested. No measured case had a halogen, a precursor or a large ligand, or was on Mo or a silicide.", "That check is of clean faces. Among spectators only two values were checked, water's binding among O on Ru and CO's barrier to burning among O on Rh (with 0.44 of a layer, against the measured 0.5), and the mean absolute error was 0.18 eV (20% of the mean size) in rev-vdW-DF2, 0.33 (37%) in r²SCAN+rVV10, 0.18 (21%) in optB88-vdW and 0.27 (30%) in RPBE. These are too few for a pass.", "A lower arrangement may exist. A fragment that is no step's reactant has seldom had such a start.", "Of 161 random states and tops on covered faces, a search twice as long from another seed found one lower by over 0.1 eV for 29 (18%), by 1.12 eV at most, and only a higher one for 25. It found one for 1 of the 2 that had none.", "In 14 random cases with no spin in the narrower cells, VASP's r²SCAN+rVV10 gave the saddles' heights over their two ends within 0.008 eV of this program's on average (1.0% of their mean size), and 0.04 eV at worst."], "outcome": "The top is a saddle that was converged on DFT's forces, with a negative curvature along its mode. DFT relaxations from its two sides gave the structures before and after it. Those could stop at 0.05 eV/Å, so either may be a shelf and no true minimum.", "top_above_the_reactants_eV": {"covered": {"rev-vdW-DF2": 2.51, "r²SCAN+rVV10": 2.55, "optB88-vdW": 2.68, "RPBE": 2.81, "range": "0.30 eV, 11% of their mean size (0.17 eV without RPBE)"}, "clean": {"rev-vdW-DF2": 1.7, "r²SCAN+rVV10": 1.67, "optB88-vdW": 1.78, "RPBE": 2.07}}, "top_above_the_free_molecule_eV": {"covered": {"rev-vdW-DF2": 0.94, "r²SCAN+rVV10": 0.76, "optB88-vdW": 1.19, "RPBE": 2.06, "range": "1.30 eV, 105% of their mean size (0.43 eV without RPBE)", "signs": "agree"}, "clean": {"rev-vdW-DF2": -0.47, "r²SCAN+rVV10": -0.7, "optB88-vdW": -0.33, "RPBE": 0.31}}, "top_above_the_products_eV": {"covered": {"rev-vdW-DF2": 1.51, "r²SCAN+rVV10": 1.61, "optB88-vdW": 1.52, "RPBE": 1.54, "range": "0.10 eV, 6% of their mean size (0.10 eV without RPBE)"}, "clean": {"rev-vdW-DF2": 1.25, "r²SCAN+rVV10": 1.33, "optB88-vdW": 1.19, "RPBE": 1.32}}, "reaction_energy_eV": {"covered": {"rev-vdW-DF2": 1.0, "r²SCAN+rVV10": 0.93, "optB88-vdW": 1.16, "RPBE": 1.27, "range": "0.34 eV, 31% of their mean size (0.23 eV without RPBE)", "signs": "agree"}, "clean": {"rev-vdW-DF2": 0.45, "r²SCAN+rVV10": 0.34, "optB88-vdW": 0.59, "RPBE": 0.75}}, "rise_of_the_top_from_the_clean_face_eV": {"rev-vdW-DF2": 1.41, "r²SCAN+rVV10": 1.46, "optB88-vdW": 1.53, "RPBE": 1.74, "range": "0.33 eV, 21% of their mean size (0.12 eV without RPBE)", "signs": "agree"}, "rates": {"about": "By transition-state theory, at kT/h over the highest in free energy of the top and the two sides, with no tunnelling, diffusion or count of equivalent paths. Where two fragments meet, a constant is per site, and is to be multiplied by both coverages. The adsorbate's atoms vibrate harmonically on a rigid slab, with imaginary modes and those under 50 cm⁻¹ raised to that, which understates the entropy of what is loosely bound. They leave out the layer's own vibrations and the entropy of its arrangements.", "°C": [200, 300, 400], "forward": {"rev-vdW-DF2_zero_point_change_to_the_top_eV": -0.06, "rev-vdW-DF2_prefactor_over_the_top_at_300_°C_per_s": "2.9e+12", "log10_rate_constant_per_s": {"rev-vdW-DF2": [-13.7, -9.1, -5.9], "r²SCAN+rVV10": [-14.1, -9.4, -6.2], "optB88-vdW": [-15.5, -10.6, -7.1], "RPBE": [-16.9, -11.8, -8.1], "range": [3.2, 2.7, 2.2], "range_without_RPBE": [1.8, 1.5, 1.2]}}, "backward": {"rev-vdW-DF2_zero_point_change_to_the_top_eV": -0.04, "rev-vdW-DF2_prefactor_over_the_top_at_300_°C_per_s": "1.3e+13", "log10_rate_constant_per_s": {"rev-vdW-DF2": [-2.6, 0.2, 2.2], "r²SCAN+rVV10": [-3.7, -0.7, 1.4], "optB88-vdW": [-2.7, 0.1, 2.1], "RPBE": [-2.9, -0.1, 1.9], "range": [1.1, 0.9, 0.8], "range_without_RPBE": [1.1, 0.9, 0.8]}}, "from_the_gas": {"about": "Of an ideal gas that is trapped at every collision, and then either leaves or takes this step, on 15 sites a nm². It assumes a free way to where the path begins, which may be a ready hole in the layer, so the real chance may be orders of magnitude lower.", "collisions_per_site_and_s_at_10_Pa": [15000.0, 14000.0, 13000.0], "log10_chance_per_collision_if_the_way_in_is_free": {"rev-vdW-DF2": [-13.8, -12.1, -10.8], "r²SCAN+rVV10": [-11.9, -10.5, -9.4], "optB88-vdW": [-16.6, -14.3, -12.7], "RPBE": [-25.8, -21.9, -19.2], "range": [13.9, 11.4, 9.8], "range_without_RPBE": [4.7, 3.8, 3.3]}}}, "in_rev-vdW-DF2": {"apart": {"CO*": "C to 3 Rh", "C*": "C to 5 Rh", "O*": "O to 3 Rh"}, "along_the_path": {"before": {"eV_against_the_top_on_the_structures_mesh": -2.0, "parting_C1–O2_Å": 1.22, "bonded": "C to 4 Rh"}, "top": {"eV_against_the_top_on_the_structures_mesh": 0.0, "parting_C1–O2_Å": 1.91, "bonded": "C to 5 Rh; O to 2 Rh"}, "after": {"eV_against_the_top_on_the_structures_mesh": -1.06, "parting_C1–O2_Å": 2.83, "bonded": "C to 5 Rh; O to 3 Rh"}}, "at_the_top": {"bonds_to_the_slab_Å": {"C1–Rh(s)": [1.95, 1.99, 2.02, 2.03, 2.35], "O2–Rh(s)": [1.97, 2.08]}, "bader_charge_e": -0.98, "bader_charges_e": {"C1": -0.33, "O2": -0.66}, "work_function_eV": {"the_layer_alone": 6.87, "with_it": 6.89}, "wavenumbers_cm-1": "487i 202 310 476 544 615", "to_the_nearest_spectators_Å": ["C1–C(l) 2.90", "O2–C(l) 3.30", "O2–C(l) 3.39"], "structure_Å": "C1 0.00 0.00 -0.52; O2 1.58 0.74 0.27; Rh(s) -0.87 -1.08 -2.42; Rh(s) 1.68 -0.22 -1.57; Rh(s) -0.53 1.53 -1.62; Rh(s) -1.91 -0.22 0.08; Rh(s) 0.13 -1.94 0.05; Rh(s) 1.93 2.32 -0.85; C(l) -1.35 -1.65 1.45; C(l) 4.37 -1.01 0.32; C(l) 3.02 3.61 1.36"}}, "run_times": ["a search for a fragment's layers with the learned potential PET-MAD (116 atoms): 4,606 s on 16 vCPUs (AMD EPYC).", "anneals by molecular dynamics, and relaxations with a learned potential, and not DFT (92 atoms): 106 s on one shared H100.", "relaxations with a learned potential, and not DFT (92 atoms): 2 s on one shared H100.", "rev-vdW-DF2 relaxation of a slab in our DFT code, 4 runs (92 atoms): 141 to 341 s each on 16 vCPUs (AMD EPYC).", "rev-vdW-DF2 single point on a slab in our DFT code, with a search for lower electronic states, 3 runs (92 to 94 atoms): 31 to 668 s each on 16 vCPUs (AMD EPYC).", "a search for a fragment's poses with the learned potential PET-MAD (74 atoms): 110 s on 16 vCPUs (AMD EPYC).", "a search for a step's saddles with the learned potential PET-MAD, 2 runs (74 to 94 atoms): 295 to 2,520 s each on 16 vCPUs (AMD EPYC).", "a search for a fragment's poses among spectators with the learned potential PET-MAD (94 atoms): 332 s on 16 vCPUs (AMD EPYC).", "rev-vdW-DF2 search for a saddle and its ends in our DFT code, with the learned potential PET-MAD choosing the steps (94 atoms): 981 s on 16 vCPUs (AMD EPYC).", "r²SCAN+rVV10 single point on a slab in our DFT code, with a search for lower electronic states, 2 runs (92 to 94 atoms): 163 to 217 s each on 16 vCPUs (AMD EPYC).", "optB88-vdW single point on a slab in our DFT code, with a search for lower electronic states, 2 runs (92 to 94 atoms): 137 to 155 s each on 16 vCPUs (Intel Xeon).", "RPBE single point on a slab in our DFT code, with a search for lower electronic states, 2 runs (92 to 94 atoms): 66 to 92 s each on 16 vCPUs (AMD EPYC).", "rev-vdW-DF2 force constants of an adsorbate by finite differences in our DFT code (94 atoms): 215 s on 16 vCPUs (AMD EPYC)."]}